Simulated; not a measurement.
{"formula": "Sc8NSe3S3", "space_group": "R-3m", "property": "electric field gradients and quadrupole couplings", "method": {"name": "r²SCAN", "program": "dft", "known_error": "In our tests on 74 crystals, 83 quadrupole couplings of various elements lay typically 10% from the measured ones, and within 25% four times in five, though small ones can be far off."}, "notes": ["The gradients are for atoms at rest. Vzz is the tensor's principal value of largest size. A coupling is the size of eQVzz/h, for the isotope's tabulated quadrupole moment Q (Stone, IAEA, INDC(NDS)-0833, 2021). A site's number counts its element's sites in the structure's order."], "caution": "Some of these results are doubtful; see the notes after them.", "values": {"sites": {"Sc1": {"Vzz_1e21_V_per_m2": 0.63, "asymmetry": 0.0, "Vzz_axis": "along c", "isotope": "45Sc", "quadrupole_coupling_size_MHz": 3.37, "highest_NQR_line_MHz": 0.722}, "Sc2": {"Vzz_1e21_V_per_m2": -0.92, "asymmetry": 0.12, "Vzz_axis": "towards a neighbouring N", "isotope": "45Sc", "quadrupole_coupling_size_MHz": 4.9, "highest_NQR_line_MHz": 1.05}, "N": {"Vzz_1e21_V_per_m2": -0.08, "asymmetry": 0.0, "isotope": "14N", "quadrupole_coupling_size_MHz": 0.041, "highest_NQR_line_MHz": 0.031}, "Se": {"Vzz_1e21_V_per_m2": 3.67, "asymmetry": 0.07}, "S": {"Vzz_1e21_V_per_m2": 1.42, "asymmetry": 0.48, "isotope": "33S", "quadrupole_coupling_size_MHz": 2.38, "highest_NQR_line_MHz": 1.23}}}, "structure": {"cell": {"a": 7.339, "c": 18.493}, "sites": [["Sc", "6c", 0, 0, 0.2604], ["Sc", "18h", 0.1485, 0.8515, 0.0682], ["N", "3a", 0, 0, 0], ["Se", "9d", 0.5, 0, 0.5], ["S", "9e", 0.5, 0, 0]], "relaxed_in": "r²SCAN", "starting_structure": "a calculated one from the Alexandria database"}, "ground_state": {"method": "r²SCAN", "program": "dft", "energy_above_hull_meV_per_atom": 95, "magnetic_order": "none"}, "notes_on_the_results": {"notes": ["At N, Se and S, a coarser mesh of k-points may change the gradient by up to a quarter, or by 0.04 × 10²¹ V/m² where it is small."]}, "run_times": {"this_property": ["r²SCAN single point with electric field gradients, 2 runs (15 atoms): 4 s (7×7×7 k-mesh) and 7 s (9×9×9 k-mesh) on 16 vCPUs (AMD EPYC)."]}}